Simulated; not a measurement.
{"formula": "HfZr5Ti2", "space_group": "Immm", "property": "orbital make-up of the electronic states", "method": {"name": "r²SCAN, with Löwdin's projections of the states", "program": "our DFT code", "known_error": "In our tests on 61 crystals, our DFT code and VASP agreed within 0.05 eV on a centre and 1 point on a share nine times in ten, but another choice of orbitals often changes a share by 10 to 60% of itself, and typically moves a centre by 0.1 eV, or by 0.3 for an early metal's d and 0.7 for a metal's p."}, "notes": ["Our DFT code projects the states on free atoms' orbitals, made orthogonal by Löwdin's method, and our own script averages over energy, so counts and shares are approximate.", "A shell's centre is the mean energy of the middle 80% of its filled states, over all its element's atoms, and its marks are the means around their 10% and 90% points. Its count includes its share of the bonds, so a formally empty shell has one too.", "Energies are from the Fermi level, and states are counted down to −17 eV. A shell may have gaps between its marks, so its centre is a mean and needn't be a level. Weight in a distant band can pull a mark far out, and the centre too.", "Densities of states are of both spins, and are converged to about 5%, except beside narrow peaks and in dips. Those at the Fermi level are averaged over about 0.1 eV, so beside a steep edge they take in its tail.", "The rest of the states lies in shells that aren't named, such as most elements' outer s, or in no orbital, as between the atoms. Most metals' empty p shells aren't projected on, so their neighbours' counts and shares take in part of that weight.", "These states are calculated without spin–orbit coupling, which would split Hf 5d."], "values": {"filled_shells": {"Hf 5d": {"electrons_per_atom": 2.9, "centre_eV": -1.52, "lower_mark_eV": -2.9, "upper_mark_eV": -0.4}, "Zr 4d": {"electrons_per_atom": 3.2, "centre_eV": -1.61, "lower_mark_eV": -2.9, "upper_mark_eV": -0.5}, "Ti 3d": {"electrons_per_atom": 2.9, "centre_eV": -1.21, "lower_mark_eV": -2.5, "upper_mark_eV": -0.3}}, "states_at_the_fermi_level_per_eV_per_atom": 1.07, "mean_states_per_eV_per_atom_in_ranges_from_the_fermi_level": {"−1.5 to 0 eV": 1.19, "−0.3 to 0 eV": 0.71, "0 to 0.3 eV": 1.42, "0 to 1.5 eV": 1.6}, "shares_at_the_fermi_level_percent": {"Zr 4d": 48, "Ti 3d": 26, "Hf 5d": 14, "the rest": 13}, "states_at_the_fermi_level_per_eV_per_atom_of_its_element": {"Hf 5d": 1.2, "Zr 4d": 0.82, "Ti 3d": 1.09}}, "structure": {"cell": {"a": 3.106, "b": 9.695, "c": 11.578}, "sites": [["Hf", "2a", 0, 0, 0], ["Zr", "2d", 0.5, 0, 0.5], ["Zr", "8l", 0, 0.2391, 0.3698], ["Ti", "4j", 0.5, 0, 0.2423]], "relaxed_in": "r²SCAN", "starting_structure": "a calculated one from the Alexandria database"}, "ground_state": {"method": "r²SCAN", "program": "our DFT code", "energy_above_hull_meV_per_atom": 76, "magnetic_order": "none"}, "notes_on_the_results": {"notes": ["Within 1.5 eV of the Fermi level the density of states, per eV and atom and averaged over about 0.1 eV, is highest (2.17) at +1.30 eV. Within 1.5 eV of the Fermi level it is lowest (0.64) at −0.20 eV."]}, "run_times": {"this_property": ["Our DFT code, r²SCAN single point with density of states (8 atoms, 12×12×12 k-mesh, 22×22×22 k-mesh for the density of states): 1.7 min on 16 vCPUs (AMD EPYC)."]}}